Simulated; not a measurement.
{"formula": "Sc2GeSb", "space_group": "Cmcm", "property": "relaxed structure and formation energy", "method": {"name": "r²SCAN", "program": "dft", "known_error": "On compounds other than oxides and halides in our tests, it missed measured formation enthalpies by 0.06 eV per atom and volumes by 1.6% on average. Its competing phases and elements may have used any of our builds. Put on one zero, their energies agreed within 0.13 meV per atom in nine of ten, but about one magnetic run in fifty ended in another state."}, "notes": ["A learned potential took the relaxation's first steps, and DFT finished it. No distortion of lower symmetry was looked for, except any that an order of spins or orbitals brings, so the crystal may be unstable against one.", "The values with spin–orbit coupling rest on a further run, with no atom moved. All the others leave it out.", "The hull is built from a list of measured and predicted phases of these elements, in the same method. Most of those were relaxed by a learned potential and then loosely by DFT, which in a few left the potential's cell as it was.", "In our tests the cohesive energies of 22 transition metals missed by 0.4 eV per atom on average, and a compound carries its elements' errors in proportion.", "The states at the Fermi level are averaged over about 0.1 eV.", "A label such as Sc1 counts that element's sites, in the structure's order.", "The formation energy is relative to hcp Sc (ferromagnetic in r²SCAN, unlike the real metal; the moments lower that metal by about 40 meV per Sc atom), diamond Ge and rhombohedral Sb.", "Our list of phases has no other structure of this formula, so none was compared."], "values": {"formation_energy_eV_per_atom": -0.945, "energy_above_hull_meV_per_atom": 63, "cohesive_energy_eV_per_atom": 4.56, "band_gap_eV": 0.0, "states_at_fermi_level_per_eV_per_atom": 0.33, "unenhanced_sommerfeld_coefficient_mJ_per_K2_per_mol_of_atoms": 0.78, "density_g_per_cm3": 5.3, "volume_Å3_per_atom": 22.25, "magnetic_order": "none", "formation_energy_with_spin_orbit_eV_per_atom": -0.946, "band_gap_with_spin_orbit_eV": 0.0, "states_at_fermi_level_with_spin_orbit_per_eV_per_atom": 0.33, "dimensions_of_bonding": 3, "is_polar": false, "nearest_neighbours_Å": {"Ge–Ge": 2.73, "Sc–Sb": 2.83}, "neighbours": {"Sc1": "1 Sb at 2.83 Å, 6 Ge (4 at 2.88 and 2 at 3.04 Å) and 2 Sc at 3.24 Å", "Sc2": "5 Sb (4 at 2.87 and 1 at 2.96 Å) and 1 Ge at 2.90 Å", "Ge": "2 Ge at 2.73 Å and 7 Sc (4 at 2.88, 1 at 2.90 and 2 at 3.04 Å)", "Sb": "6 Sc (1 at 2.83, 4 at 2.87 and 1 at 2.96 Å) [octahedron, angles 84 to 96°]"}, "shortest_distances_of_other_pairs_Å": {"Sb–Sb": 3.92}, "lowest_mixture_of_other_formulas": [{"formula": "ScGe", "space_group": "Cmcm", "share_of_atoms": 0.5, "formation_energy_eV_per_atom": -0.895, "structure_is_from": "the Materials Project"}, {"formula": "ScSb", "space_group": "Fm-3m", "share_of_atoms": 0.5, "formation_energy_eV_per_atom": -1.121, "structure_is_from": "the Materials Project"}], "energy_above_that_mixture_meV_per_atom": 63}, "structure": {"cell": {"a": 4.139, "b": 21.841, "c": 3.938}, "sites": [["Sc", "4c", 0, 0.0589, 0.25], ["Sc", "4c", 0, 0.3242, 0.25], ["Ge", "4c", 0, 0.4568, 0.25], ["Sb", "4c", 0, 0.1885, 0.25]], "relaxed_in": "r²SCAN", "before_relaxation": {"source": "a calculated one from the Alexandria database", "space_group": "Cmcm", "cell": {"a": 4.143, "b": 21.87, "c": 3.95}, "sites": [["Sc", "4c", 0, 0.0595, 0.25], ["Sc", "4c", 0, 0.3254, 0.25], ["Ge", "4c", 0, 0.4567, 0.25], ["Sb", "4c", 0, 0.1898, 0.25]]}}, "notes_on_the_results": {"notes": ["No lower state came from starting with parallel or opposed spins."]}, "run_times": {"relaxation_and_ground_state": ["The learned potential PET-MAD, first guess at the structure, which DFT may not use (8 atoms): 21 s on 4 vCPUs (Intel Xeon).", "r²SCAN single point, 10 runs (8 atoms): from 10 s (200 k-points, light settings) to 25 s (243 k-points, spin-polarised, light settings) on 4 vCPUs (AMD EPYC), summing to 2.6 min.", "r²SCAN single point, 4 runs (16 atoms, spin-polarised, light settings): from 13 s (98 k-points) to 20 s (135 k-points) on 16 vCPUs (AMD EPYC), summing to 67 s.", "r²SCAN relaxation (8 atoms, 200 k-points, 6 steps): 11 s on 16 vCPUs (AMD EPYC).", "r²SCAN single point with band energies (8 atoms, 240 k-points, bands at 212 k-points): 11 s on 16 vCPUs (AMD EPYC).", "r²SCAN single point with density of states (8 atoms, 100 k-points, 800-point k-mesh for the density of states): 19 s on 4 vCPUs (AMD EPYC).", "r²SCAN+SOC single point with density of states (8 atoms, 100 k-points, 800-point k-mesh for the density of states): 18 s on 16 vCPUs (AMD EPYC).", "Together these used 42 vCPU-minutes."]}}